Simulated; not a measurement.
{"film": "amorphous In–Ga–Zn oxide (In:Ga:Zn = 3:2:1)", "defect": "one H in an oxygen vacancy", "method": "Plane-wave PAW DFT in VASP 6.6.1, with the potentials In_d, Ga_d_GW, Zn, O and H, at 450 eV, in a periodic amorphous cell of about 72 metal atoms, made self-consistent at the one k-point (¼, ¼, ¼). Each run begins with a rough one in PBEsol, which in a charged cell gives a BRMIX warning, as it starts from neutral atoms. Every run is a single point at a structure that r²SCAN relaxed in our DFT code, in a cell that a learned potential had quenched. A defect's structure is a minimum from a search about one site. It needn't be the lowest there, nor its charge the stable one. The cell has one defect for about 100 O, and a uniform background cancels any charge. Its O are matched to the perfect film's by the least movement, which also names any vacant site, and a distance from the defect is from the nearest of that site and its H. r²SCAN and LAK are meta-GGAs, and HSE06 is a screened hybrid. A quadrupole coupling, as NMR sees it, is C_Q = eQV_zz/h, where V_zz is the largest principal value in size of the electric field gradient at the nucleus, with the atoms at rest and no spin. η is that tensor's asymmetry, from 0 to 1, and near 1 the sign of C_Q means little. Q is 2.85783 for ²H, −25.58 for ¹⁷O, 772 for ¹¹⁵In, 107 for ⁷¹Ga and 122 for ⁶⁷Zn, in mb (Pyykkö, Mol. Phys. 116, 1328, 2018), the last good to 8%. The cores are frozen, so their polarisation is left out. The atoms described are any H, any hydroxyl's O, the nearest metal to any H on metal and, where electrons are trapped, the nearby metal or pair of metals whose spheres gain most s electrons in r²SCAN. Beside an H, those must also match the metals that hold the electrons in our DFT code. If that leaves no O or no metal, the most changed one is added, which is that within 4 Å whose 1s level the defect moves most, up or down. In, Ga and Zn count as bonded to O within 2.65, 2.35 and 2.5 Å, and to H within 2.45, 2.2 and 2.25, and H to O within 1.3.", "film's_making": "The film is modelled by 8 cubic, periodic and stoichiometric cells of 174 atoms, with no surface and no hydrogen of their own. A learned potential cooled each from a melt, at 10 K/ps from 1,900 to 700 K, at no pressure. r²SCAN relaxed the cells to zero pressure, though a cube keeps a shear stress of about 1 GPa, and aged them: it put a vacancy (neutral, and +2) or a proton at each O, or a hydride beside each metal atom, relaxed, undid that and relaxed again, and kept any form that was over 0.04 eV lower with no O–O or metal–metal bond. A wider search can still find lower ones. A sputtered or ALD film isn't made so, and its structure may differ.", "known_errors": "Against PySCF's r²SCAN with all electrons in 11 small molecules, the gradients at In, Ga and Zn were on average 10 to 12% too small with the usual potentials, and 2 to 4% with semicore ones, which free the next s and p shells. With either they were about 4% too small at O, and 3% too large at H. In four cells of amorphous InGaZnO₄, semicore potentials raised In's by 10%, Ga's by 9% and Zn's by 4%. No value here is corrected for that. In five defects' cells with the usual potentials, a cutoff of 600 eV or four k-points moved an element's in r²SCAN by under 1% on average. No larger cell was tried, and no second code has repeated a film.", "lab_check": "Against seven measured couplings of Zn, Ga and O in crystalline oxides and hydroxides, r²SCAN's median miss was 20%, which misses our bar of 15%, LAK's 20% and HSE06's 18%. r²SCAN's were 20 to 26% too small at three Ga, 43% at the one Zn, and up to 17% too large at three O. With semicore potentials, which we tried afterwards, its median miss was 18%. We found none at In or H, or in a film.", "series": "Quadrupole couplings: single H atoms in oxygen vacancies in amorphous In–Ga–Zn oxide (In:Ga:Zn = 3:2:1)", "cell": {"name": "cell 2, site 113", "atoms_with_no_defect": "In36 Ga24 Zn12 O102", "side_Å": 13.08, "film's_density_g/cm³": 6.15}, "charge": "−1", "hydrogen_is": "H on metal", "metals_about_the_vacant_site_in_the_perfect_film": "In2Ga2", "atoms_within_4_Å_of_the_defect_or_described_below,_by_their_numbers_in_this_cell,_xyz_in_Å": "the vacant site: 0.40 -0.91 0.13; H 173: 0.00 0.00 0.00; Ga 48: 0.47 1.19 1.11; O 146: -0.16 -2.48 0.59; In 19: -1.47 -0.90 -0.50; In 2: 1.39 -1.85 1.97; Ga 47: 2.46 -0.52 -0.91; O 90: 2.21 0.71 0.57; O 134: -0.42 2.39 -0.04; O 107: 1.52 -1.83 -1.94; O 114: 0.15 -0.18 2.53; O 136: -0.76 -0.04 -2.52; O 165: 2.88 -1.86 0.44; O 147: 1.77 0.78 -2.15; In 14: 0.25 -3.46 -1.30; O 98: -2.60 -0.77 1.35; In 27: -0.29 1.96 -2.31; O 110: -1.73 -2.48 -1.88; O 106: -3.20 0.12 -1.08; Ga 59: 0.96 -0.65 -3.28; Ga 53: -1.07 -3.77 1.69; O 96: 0.87 2.23 2.68; O 104: -0.55 -2.80 3.18; In 4: -1.73 -0.93 3.26; O 128: -2.14 2.35 2.23; Ga 56: 3.57 0.67 1.77; O 123: 2.80 -0.26 3.17; Zn 70: -2.16 3.32 0.52; In 0: 1.52 -5.37 0.58", "about_this_form": ["A wider search in r²SCAN has since found a lower form at this site and charge.", "In r²SCAN this form's highest filled level lies over the conduction edge or within 0.3 eV of it, so in a larger cell the band may take its electrons.", "Its H is bonded as at charge +1, and metals nearby trap the two further electrons. Except in Ga-rich films with no In, such forms nearly always lie over their site's form at +1 in HSE06, even with the Fermi level at the conduction edge."], "nuclei": [{"nucleus": "²H of atom 173", "is": "an H on metal", "neighbours_(and_how_many_O_each_metal_has)": "Ga at 1.70 Å (4 O), In at 1.79 Å (5 O); nearest O at 2.39 and 2.43 Å", "C_Q_MHz": {"r²SCAN": 0.086, "LAK": 0.089, "HSE06": 0.089}, "η": {"r²SCAN": 0.18, "LAK": 0.18, "HSE06": 0.19}}, {"nucleus": "¹⁷O of atom 146", "is": "the most changed O within 4 Å", "neighbours_(and_how_many_O_each_metal_has)": "Ga at 1.92 Å (4 O), In at 2.16 Å (5 O), In at 2.17 Å (6 O), In at 2.31 Å (5 O)", "from_the_defect_Å": 1.73, "in_the_perfect_film": "Ga at 1.94 Å (4 O), In at 2.13 Å (5 O), In at 2.17 Å (4 O), In at 2.24 Å (6 O)", "moved_from_there_Å": 1.51, "in_the_perfect_film_in_r²SCAN": {"C_Q_MHz": 2.27, "η": 0.67}, "C_Q_MHz": {"r²SCAN": 2.46, "LAK": 2.5, "HSE06": 2.88}, "η": {"r²SCAN": 0.54, "LAK": 0.48, "HSE06": 0.54}}, {"nucleus": "⁷¹Ga of atom 48", "is": "the nearest metal to an H on metal", "neighbours": "O at 1.88, 1.89, 1.92 and 2.00 Å; H at 1.70 Å; nearest metal Zn at 3.02 Å", "from_the_defect_Å": 1.7, "in_the_perfect_film": "O at 1.88, 1.89, 1.96, 1.96 and 2.04 Å; nearest metal Zn at 3.00 Å", "moved_from_there_Å": 0.3, "in_the_perfect_film_in_r²SCAN": {"C_Q_MHz": -7.3, "η": 0.62}, "C_Q_MHz": {"r²SCAN": 17.9, "LAK": 18.0, "HSE06": 18.3}, "η": {"r²SCAN": 0.34, "LAK": 0.34, "HSE06": 0.37}}, {"nucleus": "¹¹⁵In of atom 0", "is": "a metal with a share of the trapped electrons", "neighbours": "O at 2.04, 2.18, 2.19 and 2.50 Å; nearest metal Ga at 2.94 Å", "from_the_defect_Å": 4.62, "in_the_perfect_film": "O at 1.99, 2.02, 2.08 and 2.17 Å; nearest metal Ga at 3.09 Å", "moved_from_there_Å": 0.41, "s_electrons_gained_in_r²SCAN": 0.12, "in_the_perfect_film_in_r²SCAN": {"C_Q_MHz": -341, "η": 0.81}, "C_Q_MHz": {"r²SCAN": 258, "LAK": 269, "HSE06": 279}, "η": {"r²SCAN": 0.54, "LAK": 0.35, "HSE06": 0.4}}, {"nucleus": "¹¹⁵In of atom 14", "is": "a metal with a share of the trapped electrons", "neighbours": "O at 2.13, 2.16, 2.16, 2.29 and 2.30 Å; nearest metal Zn at 2.89 Å", "from_the_defect_Å": 2.92, "in_the_perfect_film": "O at 2.09, 2.11, 2.12, 2.13 and 2.35 Å; nearest metal Zn at 2.98 Å", "moved_from_there_Å": 0.27, "s_electrons_gained_in_r²SCAN": 0.06, "in_the_perfect_film_in_r²SCAN": {"C_Q_MHz": 82, "η": 0.67}, "C_Q_MHz": {"r²SCAN": -134, "LAK": -125, "HSE06": -132}, "η": {"r²SCAN": 0.9, "LAK": 0.94, "HSE06": 0.93}}], "other_atoms_within_4_Å": {"columns": "the atom (and its neighbours), its distance from the defect in Å, C_Q in MHz in the perfect film in r²SCAN, the same here in r²SCAN, LAK and HSE06, and η here in r²SCAN", "rows": ["In 19 (5 O and 1 H, was 6 O) 1.79 268 -160 -160 -164 0.82", "In 2 (6 O) 2.29 211 150 150 157 0.78", "Ga 47 (5 O, was 6 O) 2.34 -6.8 -8.6 -8.6 -8.9 0.65", "O 90 (Ga3) 2.39 4.52 5.33 5.05 5.51 0.35", "O 134 (In2GaZn) 2.43 -3.70 -3.07 -2.98 -3.15 0.42", "O 107 (InGa2) 2.53 3.49 3.73 3.47 3.89 0.32", "O 114 (In2GaZn) 2.53 1.85 2.37 2.34 2.43 0.48", "O 136 (In3Ga) 2.63 2.01 2.15 2.03 2.28 0.66", "O 165 (InGa2) 2.67 -4.62 -5.01 -4.81 -5.22 0.98", "O 147 (InGa2Zn) 2.89 3.16 3.07 2.92 3.14 0.20", "O 98 (In3Zn) 3.03 -2.48 -1.93 -1.76 -2.11 0.46", "In 27 (6 O) 3.05 326 -307 -306 -322 0.85", "O 110 (In3Ga) 3.33 1.93 1.29 1.19 1.39 0.64", "O 106 (In3, was In4) 3.38 2.51 4.08 3.70 4.37 0.34", "Ga 59 (5 O) 3.46 17.7 16.4 16.6 16.9 0.91", "Ga 53 (4 O) 3.58 23.5 25.0 25.0 25.7 0.74", "O 96 (Ga2Zn2) 3.59 2.59 2.28 2.27 2.31 0.31", "O 104 (In3Ga) 3.71 -2.69 3.82 3.64 3.95 0.71", "In 4 (6 O) 3.79 283 215 215 225 0.54", "O 128 (Ga2Zn) 3.88 4.64 3.83 3.57 3.96 0.63", "Ga 56 (4 O) 3.90 18.8 -16.2 -16.1 -16.7 0.91", "O 123 (In2GaZn, was InGaZn) 3.93 3.74 -2.22 -2.14 2.34 0.97", "Zn 70 (5 O, was 4 O) 4.00 -16.6 21.0 21.6 21.5 0.84"]}, "run_times": ["r²SCAN ground state, with core levels and field gradients, in VASP, 2 runs (174 atoms): 505 to 671 s each on 16 vCPUs (AMD EPYC, Intel Xeon).", "LAK ground state, with core levels and field gradients, in VASP (174 atoms): 1,119 s on 16 vCPUs (Intel Xeon).", "HSE06 ground state, with core levels and field gradients, in VASP (174 atoms): 3,786 s on 16 vCPUs (Intel Xeon)."]}